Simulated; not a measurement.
{"formula": "Rb5InBr6", "space_group": "C2/m", "property": "effective masses", "method": {"name": "r²SCAN+rVV10 without spin–orbit coupling or phonons, as the bare bands' conductivity masses, averaged over each edge's carriers at 300 K", "program": "The DFT code and BoltzTraP2 26.3.1", "known_error": "We have no test on bands as narrow as its holes', whose masses depend strongly on the functional, and whose real carriers often hop as small polarons, while in our tests the electrons' masses of 12 semiconductors were 8% off HSE06's."}, "notes": ["A carrier's mass is the harmonic mean over directions.", "The distance to the next band is the least at one k-point, among the states within 0.1 eV of the edge.", "Spin–orbit coupling on its heavy atoms can change the masses markedly.", "Coordinates of k are in the reciprocal axes of the conventional cell.", "The remaining notes are on the crystal's structure and ground state.", "The gap of a halide in r²SCAN+rVV10 is typically 25 to 35% too narrow, by our tests."], "values": {"electron_mass_mₑ": 1.0, "electron_masses_by_direction_mₑ": {"at 4° from a": 0.79, "along b": 0.83, "at 4° from the normal to the ab plane": 2.1}, "electron_density_of_states_mass_mₑ": 1.0, "effective_density_of_conduction_states_at_300_K_per_cm3": 2.7e+19, "conduction_bottom_at": "zone-boundary point k = (0, 0, 0.5)", "distance_to_the_next_conduction_band_eV": 0.4, "hole_mass_mₑ": 6.6, "hole_masses_by_direction_mₑ": {"normal to the ab plane": 4.4, "along a": 5.3, "along b": 28}, "hole_density_of_states_mass_mₑ": 8.6, "effective_density_of_valence_states_at_300_K_per_cm3": 6.3e+20, "valence_top_at": "zone-boundary point k = (0, 0, 0.5)", "distance_to_the_next_valence_band_eV": 1.26}, "structure": {"cell": {"a": 8.326, "b": 14.422, "c": 8.326, "beta": 109.47}, "sites": [["Rb", "2a", 0, 0, 0], ["Rb", "4g", 0, 0.333, 0], ["Rb", "4h", 0, 0.1666, 0.5], ["In", "2d", 0, 0.5, 0.5], ["Br", "4i", 0.2546, 0, 0.7465], ["Br", "8j", 0.2462, 0.3361, 0.7469]], "relaxed_in": "r²SCAN+rVV10", "starting_structure": "a calculated one from the Alexandria database"}, "ground_state": {"method": "r²SCAN+rVV10", "program": "dft", "energy_above_hull_meV_per_atom": 21, "magnetic_order": "none"}, "run_times": {"this_property": ["r²SCAN+rVV10 single point with band energies, 5 runs (12 atoms, 3×3×3 k-mesh): from 10 s (bands at 271 k-points) to 25 s (bands at 320 k-points) on 16 vCPUs, summing to 71 s.", "BoltzTraP2, band interpolation and Boltzmann transport (12 atoms, 4 bands, 413 irreducible k-points): 3 s on 4 vCPUs (AMD EPYC).", "Together these used 19 vCPU-minutes."]}}